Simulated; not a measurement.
{"material": "HfO2 with Mg on 6.25% of the cation sites and Ta on 12.5% of the cation sites, stress-free", "series": ["Fluorite oxides with 2 Mg on cation sites and 4 Ta on cation sites, in a cell of 32 formula units, stress-free: the host changes", "HfO2 with n Mg on cation sites and 2n Ta on cation sites, in a cell of 32 formula units, stress-free: the number n changes", "HfO2 with 2 X on cation sites and 4 Ta on cation sites, in a cell of 32 formula units, stress-free: the element X changes"], "method": "Plane-wave PAW DFT in our DFT code, with static nuclei, in a neutral periodic cell of 32 formula units, Hf26Ta4Mg2O64. Structures were searched with the learned potential PET-MAD, which also proposed the steps, and relaxed on r²SCAN+rVV10's forces at the k-point (¼, ¼, ¼). Values in r²SCAN, PBEsol and LDA are each relaxed again in that functional, on its own lattice, and HSE06's are single points on the r²SCAN+rVV10 structures. Energies, gaps and charges are taken on four k-points that include Γ, after a search for lower electronic states, which also tries spin in the main method, and in the others if the gap is narrow. A gap is between the last filled and the first empty level there, a defect's included. The smooth cutoff is centred at 570 eV, or 510 eV in HSE06. The cell's edges are free and its angles held. The polar phase's long axis is a, its polar and spacer layers alternate along b, and its polar axis is c. Space groups are those of the pure oxides. The starting state was tested for a plateau by relaxing its atoms further, towards 0.001 eV/Å, and then its cell if they moved, and any fall of over 0.5 meV per formula unit was kept. The reversed states and any minimum on a route weren't tested so. The cations are in one fixed quasi-random arrangement. Coordinations are Hoppe's effective ones, with their weighted bond lengths. The dopants' and vacancies' sites aren't searched again in the reversed state, so it can differ in energy. Uniform reversal is a climbing elastic band on which the rows of anions along c are held in step, as is the ions' net shift along a and b. The atoms are otherwise free. A barrier is its top over the starting state. That top wasn't tested for a second unstable direction, so a lower way may lie beside it. The polarisation is half the charge that a reversal moves along c, by Berry phases. Those phases, and the images' and the reversed state's energies, are at (¼, ¼, ¼). The steepest slope is the field along c at which the band's own path would run downhill throughout. Nothing is relaxed in a field, so it only estimates the intrinsic coercive field. Real films switch by nuclei and moving walls, at lower fields. The free path holds no atoms, and its barrier depends on the cell's size. It was searched with PET-MAD, on which its way between the saddles rests. The other methods have only the saddle that is highest in the main one.", "known_errors": ["The checks against measurements give mean differences, for r²SCAN+rVV10 unless another method is named. Our marks were set beforehand. A value's is in brackets, and changes between compositions or stresses have to be within 50% of their size, with 80% going the right way.", "The polarisation by the tetragonal route, against spontaneous ones inferred from Y-doped HfO2 films: 12% off on 3 values (mark 20%). This met our marks.", "That polarisation, against √3 times the remanent one of (111) HfO2 films with Ce, Y or Zr: 2.1 times as large on 5 values (mark 20%); the changes are 46% off; 2 of 2 go the right way. This missed our marks. A remanent value counts only the part of a film that is polar and switches.", "The steepest slope of a uniform reversal's energy against its polarisation, on the route where it's least, against the coercive fields along c of (111) HfO2 films with Ce, Y or Zr: 7.7 times as large on 5 values (mark 50%). This missed our marks. Films switch by nuclei and moving walls.", "Barriers have no measured values. Other dopants weren't checked, nor the effects of vacancies or strain.", "VASP's r²SCAN+rVV10 differs by 4% on 22 barriers (of 74 meV per formula unit on average).", "In undoped crystals, on 24 barriers (of 106 meV per formula unit on average), the differences from the RPA are 5% for r²SCAN+rVV10, 7% for r²SCAN, 5% for PBEsol, 9% for LDA and 12% for HSE06.", "The free path is searched twice, the second time harder, and the lower sound one is kept. ", "Our DFT code warns that the Berry phases' mesh is coarse, but 2×2×4 k-points changed 15 polarisations by 0.3% at most.", "Another quasi-random arrangement of the dopants changed 48 uniform barriers by 11% on average, and 37 meV per formula unit at most."], "doubts": ["Some of these results are doubtful; see the notes after them."], "starting_state": {"r²SCAN+rVV10": {"a_b_c_A": [5.219, 4.99, 5.027], "volume_per_cation_site_A3": 32.73, "by_element": {"Ta": {"coordination": 6.5, "bond_A": 2.04, "bader_charge_e": 3.04}, "Hf": {"coordination": 6.7, "bond_A": 2.125, "bader_charge_e": 2.73}, "Mg": {"coordination": 6.1, "bond_A": 2.143, "bader_charge_e": 1.77}, "O": {"coordination": 3.3, "bond_A": 2.112, "bader_charge_e": -1.35}}, "mean_anion_shifts_from_fluorite_A": {"tetragonal_along_a": 0.354, "polar_along_c": 0.276, "antipolar_along_c": 0.292}}, "gap_eV": {"r²SCAN+rVV10": 3.93, "HSE06": 5.03}}, "uniform_reversal": {"by the tetragonal structure": {"motion": "The threefold oxygens go back through their fluorite sites, and the same layers end polar.", "barrier_meV_per_formula_unit": {"r²SCAN+rVV10": 72.1, "r²SCAN": 70.3, "PBEsol": 68.0, "LDA": 70.9, "HSE06": 62.6}, "polarisation_uC_per_cm2": {"r²SCAN+rVV10": 52.8, "r²SCAN": 50.1, "PBEsol": 53.1, "LDA": 56.0}, "steepest_slope_as_a_field_there_and_back_MV_per_cm": {"r²SCAN+rVV10": [14.7, 15.2], "r²SCAN": [13.2, 14.8], "PBEsol": [14.6, 13.5], "LDA": [14.7, 16.2]}, "reversed_state's_energy_meV_per_formula_unit": {"r²SCAN+rVV10": -7.8, "r²SCAN": -8.2, "PBEsol": -7.2, "LDA": -6.9}, "r²SCAN+rVV10": {"tetragonal_minimum": "a distorted one, in which only 58% of the Hf and Zr that could have eight bonds keep them", "anions'_mean_travel_against_the_cations_A": 0.552, "effective_charge_of_an_anion_over_that_travel_e": -1.95, "images": {"charge_switched_uC_per_cm2": [0.0, 7.0, 14.6, 23.9, 34.6, 40.1, 43.5, 53.3, 62.0, 76.0, 87.5, 97.2, 105.7], "energy_meV_per_formula_unit": [0.0, 9.1, 30.2, 54.6, 64.5, 60.7, 57.2, 65.2, 72.2, 60.8, 31.9, 3.5, -7.8], "largest_force_left_eV_per_A": 0.05}}, "top": {"r²SCAN+rVV10": {"a_b_c_A": [5.217, 5.024, 5.04], "volume_per_cation_site_A3": 33.03, "by_element": {"Ta": {"coordination": 5.8, "bond_A": 2.004, "bader_charge_e": 3.03}, "Hf": {"coordination": 6.3, "bond_A": 2.117, "bader_charge_e": 2.73}, "Mg": {"coordination": 5.0, "bond_A": 2.076, "bader_charge_e": 1.77}, "O": {"coordination": 3.1, "bond_A": 2.097, "bader_charge_e": -1.36}}, "mean_anion_shifts_from_fluorite_A": {"tetragonal_along_a": 0.326, "polar_along_c": -0.047, "antipolar_along_c": -0.102}}, "gap_eV": {"r²SCAN+rVV10": 4.06, "HSE06": 5.2}}}, "with the layers changing roles": {"motion": "The spacer layers turn polar as the polar ones turn into spacers. Halfway is the Pbcn structure, or the tetragonal one where the antipolar shift vanishes.", "barrier_meV_per_formula_unit": {"r²SCAN+rVV10": 63.5, "r²SCAN": 37.8, "PBEsol": 63.3, "HSE06": 27.2}, "HSE06_along_the_band": {"about": "The r²SCAN+rVV10 top is image 4, where the start is 0. HSE06 was run on each inner image whose r²SCAN+rVV10 energy over the start is positive and exceeds 80% of HSE06's at that top, and its highest counts as its top. Its own path wasn't relaxed.", "energy_by_image_meV_per_formula_unit": {"2": 19.9, "3": 27.2, "4": 22.5, "5": 0.0, "6": -21.1, "7": -9.1, "8": 8.6, "9": 19.7, "10": 23.3}}, "polarisation_uC_per_cm2": {"r²SCAN+rVV10": 53.1, "r²SCAN": 50.5, "PBEsol": 53.3, "LDA": 56.1}, "steepest_slope_as_a_field_there_and_back_MV_per_cm": {"r²SCAN+rVV10": [11.2, 13.6], "r²SCAN": [12.8, 21.2], "PBEsol": [10.7, 14.8]}, "reversed_state's_energy_meV_per_formula_unit": {"r²SCAN+rVV10": 1.6, "r²SCAN": 1.5, "PBEsol": 1.7, "LDA": 1.4}, "no_field": "In LDA the band takes another way, or is too irregular for one.", "antipolar_shift_near_halfway_A": {"r²SCAN+rVV10": 0.4, "r²SCAN": 0.4, "PBEsol": 0.4, "LDA": 0.2}, "r²SCAN+rVV10": {"anions'_mean_travel_against_the_cations_A": 0.552, "effective_charge_of_an_anion_over_that_travel_e": -1.97, "images": {"charge_switched_uC_per_cm2": [0.0, 9.9, 21.5, 32.3, 41.9, 49.5, 53.7, 58.3, 63.7, 69.0, 82.7, 95.7, 106.2], "energy_meV_per_formula_unit": [0.0, 12.1, 38.4, 57.0, 63.5, 54.3, 43.2, 48.5, 57.0, 59.9, 45.5, 15.5, 1.6], "largest_force_left_eV_per_A": 0.05}}, "top": {"r²SCAN+rVV10": {"a_b_c_A": [5.491, 4.958, 5.101], "volume_per_cation_site_A3": 34.72, "by_element": {"Ta": {"coordination": 5.6, "bond_A": 1.986, "bader_charge_e": 3.04}, "Hf": {"coordination": 5.8, "bond_A": 2.083, "bader_charge_e": 2.73}, "Mg": {"coordination": 5.9, "bond_A": 2.107, "bader_charge_e": 1.77}, "O": {"coordination": 2.9, "bond_A": 2.07, "bader_charge_e": -1.36}}, "mean_anion_shifts_from_fluorite_A": {"tetragonal_along_a": 0.486, "polar_along_c": 0.067, "antipolar_along_c": 0.319}}, "gap_eV": {"r²SCAN+rVV10": 4.39, "HSE06": 5.52}}}, "across the cation planes": {"motion": "The threefold oxygens go on through a plane of cations, by the Pbcm structure. That moves charge the opposite way to the other two routes.", "barrier_meV_per_formula_unit": {"r²SCAN+rVV10": 168.1, "r²SCAN": 180.8, "PBEsol": 168.4, "LDA": 165.2, "HSE06": 196.8}, "polarisation_uC_per_cm2": {"r²SCAN+rVV10": 70.0, "r²SCAN": 71.9, "PBEsol": 69.8, "LDA": 69.3}, "steepest_slope_as_a_field_there_and_back_MV_per_cm": {"r²SCAN+rVV10": [17.2, 18.3], "r²SCAN": [18.1, 19.7], "PBEsol": [17.9, 19.7], "LDA": [17.9, 18.8]}, "reversed_state's_energy_meV_per_formula_unit": {"r²SCAN+rVV10": 4.1, "r²SCAN": 4.0, "PBEsol": 3.8, "LDA": 3.9}, "r²SCAN+rVV10": {"anions'_mean_travel_against_the_cations_A": 0.704, "effective_charge_of_an_anion_over_that_travel_e": -2.03, "images": {"charge_switched_uC_per_cm2": [0.0, 8.4, 19.8, 34.5, 52.0, 70.9, 89.6, 106.5, 120.9, 131.9, 140.1], "energy_meV_per_formula_unit": [0.0, 10.3, 44.3, 95.8, 146.5, 168.0, 148.4, 99.9, 46.7, 14.1, 4.1], "largest_force_left_eV_per_A": 0.03}}, "top": {"r²SCAN+rVV10": {"a_b_c_A": [5.241, 4.937, 4.945], "volume_per_cation_site_A3": 31.99, "by_element": {"Ta": {"coordination": 5.7, "bond_A": 2.002, "bader_charge_e": 3.02}, "Hf": {"coordination": 6.2, "bond_A": 2.115, "bader_charge_e": 2.72}, "Mg": {"coordination": 5.8, "bond_A": 2.125, "bader_charge_e": 1.77}, "O": {"coordination": 3.0, "bond_A": 2.087, "bader_charge_e": -1.35}}, "mean_anion_shifts_from_fluorite_A": {"tetragonal_along_a": 0.36, "polar_along_c": 0.629, "antipolar_along_c": 0.632}}, "gap_eV": {"r²SCAN+rVV10": 3.56, "HSE06": 4.62}}}}, "easiest_uniform_route": {"r²SCAN+rVV10": "with the layers changing roles", "r²SCAN": "with the layers changing roles", "PBEsol": "with the layers changing roles", "HSE06": "with the layers changing roles"}, "lowest_free_path_found": {"search": "PET-MAD relaxed 14 paths, towards 3 reversed states. The one that was kept, by its r²SCAN+rVV10 top, began as the route with the layers changing roles, taken as a moving front. It has 2 high summits in PET-MAD, of which r²SCAN+rVV10 refined 1.", "barrier_meV_per_formula_unit": {"r²SCAN+rVV10": 53.8, "r²SCAN": 29.9, "PBEsol": 53.6, "LDA": 54.7, "HSE06": 12.3}, "r²SCAN+rVV10": {"barrier_eV_per_cell": 1.72, "barrier_over_the_lowest_uniform_one": 0.85, "rows_of_oxygen_at_the_top": {"under a fifth of the way": 0, "on their way": 16, "over four fifths of the way": 0}}, "top": {"r²SCAN+rVV10": {"a_b_c_A": [5.487, 4.961, 5.102], "volume_per_cation_site_A3": 34.72, "by_element": {"Ta": {"coordination": 5.7, "bond_A": 1.982, "bader_charge_e": 3.05}, "Hf": {"coordination": 5.8, "bond_A": 2.086, "bader_charge_e": 2.73}, "Mg": {"coordination": 5.7, "bond_A": 2.096, "bader_charge_e": 1.77}, "O": {"coordination": 2.9, "bond_A": 2.07, "bader_charge_e": -1.36}}, "mean_anion_shifts_from_fluorite_A": {"tetragonal_along_a": 0.487, "polar_along_c": 0.046, "antipolar_along_c": 0.315}}, "gap_eV": {"r²SCAN+rVV10": 4.49, "HSE06": 5.63}}}, "changes": {"from": "HfO2, stress-free", "the barrier to uniform reversal by the tetragonal structure, in meV per formula unit": {"r²SCAN+rVV10": -13.5, "r²SCAN": -14.3, "PBEsol": -11.8, "LDA": -8.0, "HSE06": -17.6, "methods_agree_on_the_sign": "yes"}, "the barrier to uniform reversal with the layers changing roles, in meV per formula unit": {"r²SCAN": -27.7, "HSE06": -24.8, "methods_agree_on_the_sign": "yes among these, but there is no value in LDA"}, "the barrier to uniform reversal across the cation planes, in meV per formula unit": {"r²SCAN+rVV10": 0.4, "r²SCAN": -1.2, "PBEsol": -2.1, "LDA": -1.0, "HSE06": -3.3, "methods_agree_on_the_sign": "too close to tell"}, "the barrier on the lowest free path found, in meV per formula unit": {"LDA": -5.0, "methods_agree_on_the_sign": "yes", "note": "The two paths lead to different reversed states, by different routes, which the methods can rank differently."}, "the polarisation that reverses by the tetragonal structure, in μC/cm²": {"r²SCAN+rVV10": -1.1, "r²SCAN": -2.1, "PBEsol": -1.3, "LDA": -0.9, "methods_agree_on_the_sign": "yes"}, "the polarisation that reverses across the cation planes, in μC/cm²": {"r²SCAN+rVV10": 1.8, "r²SCAN": 2.6, "PBEsol": 2.1, "LDA": 1.9, "methods_agree_on_the_sign": "yes"}}, "r²SCAN+rVV10_structure_at_the_top_with_the_layers_changing_roles": {"cell_A": [[10.981, 0.0, 0.0], [0.0, 9.917, 0.0], [0.0, 0.0, 10.203]], "fractional_positions": {"Ta": "0.0325 0.0038 0.0162; 0.5214 0.5052 0.5130; 0.4680 0.7517 0.7681; 0.7254 0.4938 0.2660", "Hf": "0.0221 0.0026 0.5082; 0.9891 0.2509 0.2688; 0.9658 0.2474 0.7592; 0.0323 0.5007 0.0174; 0.0303 0.5021 0.5082; 0.9878 0.7426 0.2572; 0.9681 0.7493 0.7630; 0.2397 0.0094 0.2634; 0.2253 0.0049 0.7583; 0.2863 0.2609 0.0289; 0.2700 0.2456 0.5087; 0.2196 0.4979 0.7645; 0.2733 0.7462 0.0179; 0.2705 0.7408 0.5029; 0.5264 0.0038 0.0213; 0.5183 0.0148 0.4987; 0.4667 0.2423 0.7581; 0.5196 0.4877 0.0302; 0.4747 0.7439 0.2670; 0.7273 0.0017 0.2665; 0.7171 0.0032 0.7623; 0.7764 0.2534 0.0141; 0.7694 0.2363 0.5058; 0.7215 0.5029 0.7634; 0.7733 0.7521 0.0229; 0.7775 0.7445 0.5094", "Mg": "0.2277 0.5013 0.2665; 0.4729 0.2549 0.2696", "O": "0.1679 0.1213 0.1105; 0.1028 0.1278 0.3671; 0.1513 0.1284 0.6174; 0.0704 0.1120 0.8639; 0.0833 0.3870 0.1738; 0.1719 0.3879 0.4267; 0.0653 0.3943 0.6790; 0.1745 0.3901 0.9279; 0.1573 0.6320 0.1144; 0.0978 0.6327 0.3697; 0.1671 0.6158 0.6107; 0.0779 0.6206 0.8583; 0.0789 0.8990 0.1739; 0.1779 0.8967 0.4241; 0.0688 0.8923 0.6735; 0.1761 0.8990 0.9311; 0.4142 0.1257 0.1142; 0.3546 0.1233 0.3698; 0.3984 0.1115 0.6188; 0.3234 0.1382 0.8603; 0.3475 0.3797 0.1709; 0.4333 0.3599 0.4491; 0.3154 0.3513 0.6780; 0.4260 0.3597 0.9204; 0.4220 0.6403 0.1055; 0.3515 0.6170 0.3715; 0.4214 0.6263 0.6185; 0.3270 0.6356 0.8589; 0.3301 0.8590 0.1766; 0.4227 0.8585 0.4250; 0.3169 0.8448 0.6791; 0.4249 0.8626 0.9174; 0.6759 0.1121 0.1060; 0.6059 0.1363 0.3670; 0.6477 0.1264 0.6174; 0.5744 0.1157 0.8619; 0.5911 0.3858 0.1842; 0.6787 0.4016 0.4290; 0.5650 0.3996 0.6709; 0.6708 0.3933 0.9271; 0.6690 0.6156 0.1253; 0.5925 0.6178 0.3683; 0.6641 0.6181 0.6096; 0.5688 0.6225 0.8618; 0.5828 0.8840 0.1759; 0.6717 0.8904 0.4276; 0.5607 0.8838 0.6747; 0.6748 0.8872 0.9218; 0.9272 0.1315 0.1084; 0.8540 0.1137 0.3667; 0.9004 0.1189 0.6162; 0.8223 0.1338 0.8627; 0.8298 0.3628 0.1850; 0.9243 0.3515 0.4290; 0.8123 0.3520 0.6732; 0.9213 0.3624 0.9241; 0.9139 0.6264 0.1134; 0.8395 0.6141 0.3606; 0.9126 0.6250 0.6165; 0.8241 0.6386 0.8657; 0.8328 0.8603 0.1787; 0.9284 0.8493 0.4224; 0.8165 0.8570 0.6726; 0.9291 0.8704 0.9326"}}, "notes_on_the_results": {"doubts": ["In LDA the band with the layers changing roles settled on another way than in r²SCAN+rVV10, so its top (64.5 meV per formula unit) isn't counted as this route's barrier.", "On the free path HSE06 has only a point at the r²SCAN+rVV10 top, and is much lower there. Its own top may lie elsewhere on that path and be higher.", "The free path's top lies at 0.86 eV a cell in PET-MAD and 1.72 in r²SCAN+rVV10, where an atom has moved 0.23 Å from the path. So the search is a poor guide here, and it wasn't tested that this saddle still joins the two states."]}, "run_times": ["tighter r²SCAN+rVV10 relaxations of the phases in our DFT code, 15 runs (96 atoms): 61 to 141 s each on 8 vCPUs (AMD EPYC 9755, Intel Xeon 6975P-C).", "one route's r²SCAN+rVV10 relaxations and elastic bands in our DFT code, with starts and steps from PET-MAD, 4 runs (96 atoms): 777 to 1,163 s each on 8 vCPUs (AMD EPYC 9755).", "a search for paths with PET-MAD, and its r²SCAN+rVV10 saddles in our DFT code, 2 runs (96 atoms): 1,222 to 1,516 s each on 16 vCPUs (AMD EPYC 9755, Intel Xeon 6975P-C).", "r²SCAN+rVV10 single points in our DFT code, with a search for lower electronic states and Bader charges (96 atoms): 2,350 s on 8 vCPUs (AMD EPYC 9755).", "the phases, bands and saddle relaxed again in r²SCAN, in our DFT code, with steps from PET-MAD (96 atoms): 2,521 s on 8 vCPUs (AMD EPYC 9755).", "tighter r²SCAN relaxations of the phases in our DFT code (96 atoms): 479 s on 8 vCPUs (AMD EPYC 9755).", "r²SCAN single points in our DFT code, with a search for lower electronic states (96 atoms): 1,263 s on 8 vCPUs (AMD EPYC 9755).", "the phases, bands and saddle relaxed again in PBEsol, in our DFT code, with steps from PET-MAD (96 atoms): 1,637 s on 8 vCPUs (AMD EPYC 9755).", "tighter PBEsol relaxations of the phases in our DFT code (96 atoms): 356 s on 8 vCPUs (AMD EPYC 9755).", "PBEsol single points in our DFT code, with a search for lower electronic states (96 atoms): 333 s on 8 vCPUs (AMD EPYC 9755).", "the phases, bands and saddle relaxed again in LDA, in our DFT code, with steps from PET-MAD (96 atoms): 3,151 s on 8 vCPUs (AMD EPYC 9755).", "tighter LDA relaxations of the phases in our DFT code (96 atoms): 272 s on 8 vCPUs (AMD EPYC 9755).", "LDA single points in our DFT code, with a search for lower electronic states (96 atoms): 299 s on 8 vCPUs (AMD EPYC 9755).", "HSE06 single points in our DFT code, with a search for lower electronic states, 2 runs (96 atoms): 81 s each on one H100.", "r²SCAN+rVV10 single points in our DFT code, with a search for lower electronic states and Berry phases (96 atoms): 3,048 s on 8 vCPUs (AMD EPYC 9755).", "r²SCAN single points in our DFT code, with a search for lower electronic states and Berry phases (96 atoms): 2,535 s on 8 vCPUs (AMD EPYC 9755).", "PBEsol single points in our DFT code, with a search for lower electronic states and Berry phases (96 atoms): 668 s on 8 vCPUs (AMD EPYC 9755).", "LDA single points in our DFT code, with a search for lower electronic states and Berry phases (96 atoms): 679 s on 8 vCPUs (AMD EPYC 9755).", "r²SCAN+rVV10 single points in our DFT code, with a search for lower electronic states, 2 runs (96 atoms): 333 to 388 s each on 8 vCPUs (AMD EPYC 9755)."]}